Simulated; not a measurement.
{"formula": "Li3TaO4", "space_group": "P2/c", "property": "Seebeck coefficient against doping and temperature", "of": {"carriers": "electrons"}, "method": {"name": "Boltzmann equation at a constant relaxation time, on HSE06's bands with spin–orbit coupling, as our own script fitted them to its levels and r²SCAN's", "program": "The DFT code and BoltzTraP2 26.3.1", "known_error": "In our only tests with gaps over 1 eV in r²SCAN, on three oxides and TiCoSb, whose gaps reach 2.2 eV, it fell short of all 14 measured coefficients, typically by a third."}, "notes": ["BoltzTraP2 interpolated the bands from 228 k-points that symmetry leaves distinct, and misses further points near the edges by about 2 meV.", "Each mass is that of one parabolic band with as many electrons and the same conductivity or Seebeck coefficient.", "The values without an axis are for grains of all orientations side by side. In so low a symmetry the axes are the conductivity's principal ones, which are found anew at each doping and temperature.", "While one sign of carrier conducts, the coefficient depends on how the relaxation time changes with energy, and not on its length. The second set of values has scattering in proportion to the density of states, which in doped crystals missed measurements by more, nearly always falling short, and sometimes had the wrong sign.", "Doping only moves the Fermi level in the static crystal's bands, which is crude at 10²¹ per cm³. Phonon drag and polarons are left out, and whether the crystal can be so doped or so heated isn't calculated.", "The remaining notes are on the crystal's structure and ground state.", "A crystal with this formula and space group has been made, but this one began from another, predicted structure, and needn't have the same arrangement of atoms.", "In a wide-gap oxide of Ti, V, Nb, Ta, Mo or W, the gap in r²SCAN is typically 0 to 15% below the measured edge of absorption, by our tests."], "caution": "Some of these results are doubtful; see the notes after them.", "structure": {"cell": {"a": 5.106, "b": 6.03, "c": 5.107, "beta": 108.66}, "sites": [["Li", "2e", 0, 0.082, 0.25], ["Li", "2e", 0, 0.6318, 0.25], ["Li", "2f", 0.5, 0.8753, 0.25], ["Ta", "2f", 0.5, 0.3444, 0.25], ["O", "4g", 0.2569, 0.1366, 0.019], ["O", "4g", 0.276, 0.3921, 0.4997]], "relaxed_in": "r²SCAN", "starting_structure": "a calculated one from the Open Quantum Materials Database"}, "values": {"net_doping_per_cm3": [1e+18, 1e+19, 1e+20, 1e+21], "seebeck_coefficient_microvolt_per_K": {"300 K": [-586, -391, -218, -98], "600 K": [-722, -525, -331, -157], "900 K": [-778, -580, -383, -193]}, "seebeck_coefficient_with_scattering_by_density_of_states_microvolt_per_K": {"300 K": [-484, -288, -109, -36], "600 K": [-608, -411, -220, -75], "900 K": [-684, -486, -290, -116]}, "seebeck_coefficient_by_axis_microvolt_per_K": {"best conducting": {"300 K": [-583, -388, -214, -97], "600 K": [-721, -524, -330, -158], "900 K": [-778, -579, -382, -193]}, "second": {"300 K": [-574, -379, -204, -95], "600 K": [-713, -515, -323, -154], "900 K": [-773, -575, -378, -190]}, "third": {"300 K": [-613, -418, -244, -103], "600 K": [-737, -538, -343, -161], "900 K": [-786, -588, -390, -198]}}, "conductivity_over_relaxation_time_1e18_per_ohm_m_s": {"300 K": [0.019, 0.18, 1.8, 14], "600 K": [0.014, 0.14, 1.4, 12], "900 K": [0.011, 0.11, 1.1, 9.8]}, "conductivity_over_relaxation_time_by_axis_1e18_per_ohm_m_s": {"best conducting": {"300 K": [0.025, 0.24, 2.3, 18], "600 K": [0.019, 0.19, 1.8, 16], "900 K": [0.014, 0.14, 1.4, 13]}, "second": {"300 K": [0.019, 0.19, 1.8, 13], "600 K": [0.014, 0.14, 1.3, 11], "900 K": [0.01, 0.1, 1.0, 8.8]}, "third": {"300 K": [0.011, 0.12, 1.2, 12], "600 K": [0.011, 0.11, 1.1, 9.7], "900 K": [0.0086, 0.086, 0.85, 7.8]}}, "fermi_level_above_the_conduction_band_bottom_eV": {"300 K": [-0.1, -0.04, 0.03, 0.13], "600 K": [-0.29, -0.17, -0.04, 0.1], "900 K": [-0.5, -0.33, -0.15, 0.05]}, "conductivity_mass_in_electron_masses": {"300 K": [1.5, 1.5, 1.6, 2.0], "600 K": [2.0, 2.0, 2.0, 2.3], "900 K": [2.6, 2.6, 2.6, 2.9]}, "seebeck_mass_in_electron_masses": {"300 K": [2.1, 2.1, 2.4, 3.5], "600 K": [2.9, 3.0, 3.0, 3.3], "900 K": [3.0, 3.0, 3.0, 3.0]}, "highest_power_factor_over_relaxation_time_1e10_W_per_m_K2_s": {"300 K": 14, "600 K": 30, "900 K": 37}, "doping_at_that_power_factor_per_cm3": {"300 K": 8e+20, "600 K": 1e+21, "900 K": 1e+21}, "seebeck_coefficient_at_that_power_factor_microvolt_per_K": {"300 K": -111, "600 K": -160, "900 K": -193}, "gap_of_these_bands_eV": 6.11}, "ground_state": {"method": "r²SCAN", "program": "dft", "energy_above_hull_meV_per_atom": 0, "magnetic_order": "none"}, "notes_on_the_results": {"notes": ["The bands are r²SCAN's, corrected by a fit to HSE06's own levels at 45 k-points. Near the edges the fit misses a point that is left out of it by about 3 meV, on average.", "The bands have a gap of 6.11 eV, against a gap of 5.01 eV in r²SCAN with spin–orbit coupling.", "Within 0.3 eV of their bottom, the conduction bands have minima at Γ (one valley), at a point near k = (0.43, 0, −0.51) (2 valleys, 0.07 eV higher) and at the zone-boundary point k = (0.5, 0, −0.5) (one valley, 0.09 eV higher). Here k is in the reciprocal axes of the conventional cell. Valleys with a barrier of under 15 meV between them count as one.", "The highest power factor is sought among the dopings of 10¹⁷ to 10²¹ per cm³ that give the coefficient the carriers' own sign, and leave the Fermi level within 0.5 eV of the gap. At 900 K it is still rising at one of those limits."]}, "run_times": {"this_property": ["r²SCAN+SOC single point with band energies, 5 runs (16 atoms, 60 k-points): from 7 s (bands at 13 k-points) to 20 s (bands at 84 k-points) on 16 vCPUs (AMD EPYC), summing to 69 s.", "Gaussian-process model of a hybrid's correction to the bands, 3 runs: 2 s each on 4 vCPUs (AMD EPYC), summing to 6 s.", "HSE06+SOC single point with band energies, 2 runs (16 atoms, 36 k-points, light settings): 53 s (bands at 18 k-points) and 56 s (bands at 13 k-points) on 16 vCPUs (AMD EPYC).", "BoltzTraP2, band interpolation and Boltzmann transport (16 atoms, 16 bands, 228 irreducible k-points): 7 s on 4 vCPUs (AMD EPYC).", "BoltzTraP2, band interpolation and search for valleys (16 atoms, 16 bands, 228 irreducible k-points): 3 s on 4 vCPUs (AMD EPYC).", "Together these used 49 vCPU-minutes."]}}